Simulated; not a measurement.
{"formula": "Cd4Be3Si3O12Te", "space_group": "P-43n", "property": "electronic permittivity and Born charges", "method": {"name": "HSE06 perturbation theory, with the ions held, on the structure from r²SCAN", "program": "dft", "known_error": "In our tests of HSE06 on 19 crystals without moments, the electronic permittivity was typically 2% from the measured one, and at worst 35% too low."}, "notes": ["The indices and the reflectance, at normal incidence, hold well below the gap and above the vibrations, and the polarisability is by Clausius and Mossotti's relation.", "Tensors have x along a and y in the plane of a and b, and a Born tensor is that of the atom at its site's listed position, with a row for each direction of the field.", "The structure's stability wasn't tested in HSE06.", "The values leave out spin–orbit coupling.", "The remaining notes are on the crystal's structure and ground state.", "The gap in r²SCAN is typically 20 to 30% too narrow, by our tests.", "With spin–orbit coupling a gap in r²SCAN is usually too narrow, so it needn't be nearer the real one than the gap without."], "caution": "Some of these results are doubtful; see the notes after them.", "structure": {"cell": {"a": 8.591}, "sites": [["Cd", "8e", 0.1857, 0.1857, 0.1857], ["Be", "6c", 0.25, 0.5, 0], ["Si", "6d", 0.25, 0, 0.5], ["O", "24i", 0.0626, 0.3538, 0.6464], ["Te", "2a", 0, 0, 0]], "relaxed_in": "r²SCAN", "starting_structure": "a calculated one from the Materials Project"}, "values": {"electronic_permittivity": 3.27, "refractive_index": 1.81, "principal_refractive_indices": [1.809, 1.809, 1.809], "birefringence": 0.0, "reflectance_below_the_gap": 0.083, "electronic_polarisability_Å3_per_formula_unit": 32.6, "electronic_permittivity_tensor": [[3.27, 0, 0], [0, 3.27, 0], [0, 0, 3.27]], "born_charges_e": [{"site": "Cd", "mean": 2.27, "tensor": [[2.27, 0.09, 0.16], [0.16, 2.27, 0.09], [0.09, 0.16, 2.27]]}, {"site": "Be", "mean": 2.01, "tensor": [[1.99, 0, 0], [0, 2.01, -0.15], [0, 0.15, 2.01]]}, {"site": "Si", "mean": 3.15, "tensor": [[2.92, 0, 0], [0, 3.26, 0.5], [0, -0.5, 3.26]]}, {"site": "O", "mean": -1.96, "tensor": [[-2.11, 0.25, 0.07], [-0.03, -1.95, -0.57], [0.17, -0.55, -1.8]]}, {"site": "Te", "mean": -1.1}]}, "ground_state": {"method": "r²SCAN", "program": "dft", "energy_above_hull_meV_per_atom": 0, "magnetic_order": "none"}, "notes_on_the_results": {"notes": ["Those differ slightly, which adds to the error of any difference between the runs, and can by itself fail a check.", "The field's k-mesh was a little too coarse. So HSE06's response is corrected by two thirds of the change that r²SCAN shows from that mesh to a converged one, since HSE06's electronic permittivity changed by about that share in our tests. Uncorrected, the mean electronic permittivity is 3.23.", "The remaining notes are on the crystal's structure and ground state.", "The ground state's band edges weren't searched for again with spin–orbit coupling, so its gap with that may be too wide."]}, "run_times": {"this_property": ["HSE06 single point (46 atoms, 4 k-points): 17 s on 16 vCPUs (Intel Xeon).", "HSE06 DFPT permittivity and Born charges with their ground state (46 atoms, 4 k-points): 6.8 min on 16 vCPUs (Intel Xeon).", "r²SCAN DFPT permittivity and Born charges with their ground state (46 atoms, 4 k-points): 75 s on 16 vCPUs (Intel Xeon).", "r²SCAN DFPT permittivity and Born charges with their ground state (46 atoms, 3×3×3 k-mesh, further k-points of its own for the field's response): 31 s on 16 vCPUs (AMD EPYC).", "Together these used 2.4 vCPU-hours."]}}